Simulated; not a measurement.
{"material": "amorphous Al₀.₅Ca₀.₅O₀.₉₁N₀.₂₃ on Si₃Ge", "family": "amorphous insulators on silicon, germanium and other cubic channels", "design": {"channel": "Si3Ge", "host": "Ca", "guest": "Al", "share": 0.5, "nitrogen": 0.2}, "what": "one cell of amorphous Al₀.₅Ca₀.₅O₀.₉₁N₀.₂₃", "formula": "Al29Ca29N13O53", "method": "Quenched from the melt with the learned potential PET-MAD, which also gave the vibrations, and relaxed with its cell in r²SCAN (our DFT code). The gap with vibrations is from one snapshot, so its difference from the gap at rest is noisy. A gap is at Γ. It passes over one filled level for every 20 anions, and up to as many empty ones that are spread over fewer than ten atoms. Our DFT code is version 0.2.0, and VASP is version 6.6.1, in our patched build r10. PET-MAD gives forces in two ways, as the gradient of its energy and by a quicker direct prediction, which needn't agree with it. This cell was quenched with the gradient, and the glasses in the method's own check against measurements with the direct forces. The optical permittivity is from r²SCAN in VASP.", "check_against_measurements": {"summary": "This method failed its check, against internal photoemission from one group on 12 channels and photoemission from seven groups on silicon. Between channels, a change in the insulator's conduction edge over the channel's valence edge was 0.68 eV off (root mean square), where 0.5 was allowed and predicting no change gives 0.70. A change of insulator was 0.69 eV off for electrons, against 0.64, and 0.87 for holes, against 0.92. Without silica, both were about twice as far off as predicting no change. Against internal photoemission, the conduction edges of insulators other than silica lay 0.5 eV too low on silicon, on average, and 0.5 eV too high on germanium. Barriers for holes were 0.7 eV too high on average, and Al₂O₃'s and HfO₂'s on silicon 0.9 to 2.3 eV too high. Nine of the alloy channels weren't compared, SiGe among them. The channel's gap, which the barrier for electrons subtracts, is unchecked, as are the density, the permittivity and the bonds.", "properties": {}}, "caveats": ["By our own rule, a cell is partly crystallised if its cations' strongest Bragg peak is over half a perfect crystal's. Glassy ones have 0.15 to 0.4 of it, and some lie between.", "The hybrid's gaps of these glasses can miss those of real films by about 2 eV either way. Silica's is 9.9 eV against a measured 8.9 (Afanas'ev and Stesmans, 2000)."], "quench_ps": 13.8, "partly_crystallised": false, "density_g_cm3": 2.959, "optical_permittivity_zz": 3.254, "gap_ev": {"r2scan": 2.97, "hse06": 3.811, "dielectric_dependent_pbe0": 5.008, "dielectric_dependent_pbe0_with_vibrations": 4.621}, "cations": {"Al": {"anions_around": 4.0, "median_bond_angstrom": 1.8}, "Ca": {"anions_around": 5.828, "median_bond_angstrom": 2.419}}, "largest_force_left_ev_angstrom": 0.039, "structure_from_learned_potential": {"lattice_angstrom": [[11.841, 0.0, 0.0], [0.0, 11.841, 0.0], [0.0, 0.0, 11.841]], "sites_fractional": [["Ca", 0.6243, 0.1319, 0.9906], ["O", 0.7541, 0.9928, 0.955], ["N", 0.3888, 0.7818, 0.102], ["O", 0.7828, 0.2375, 0.0837], ["O", 0.3855, 0.1518, 0.5274], ["O", 0.8763, 0.0221, 0.4566], ["O", 0.7381, 0.8113, 0.4891], ["Ca", 0.9657, 0.3387, 0.093], ["N", 0.607, 0.6606, 0.0483], ["Ca", 0.7628, 0.1714, 0.504], ["O", 0.458, 0.1417, 0.3097], ["N", 0.7883, 0.6436, 0.2574], ["N", 0.658, 0.4335, 0.1557], ["O", 0.7146, 0.187, 0.321], ["Al", 0.7195, 0.3682, 0.0306], ["O", 0.5973, 0.8032, 0.2575], ["Al", 0.4003, 0.8541, 0.7553], ["Al", 0.4785, 0.6525, 0.641], ["Ca", 0.961, 0.745, 0.0961], ["Ca", 0.2219, 0.7862, 0.2017], ["O", 0.0166, 0.3135, 0.7876], ["Ca", 0.7907, 0.0396, 0.7764], ["Ca", 0.371, 0.1599, 0.1443], ["Al", 0.7989, 0.5116, 0.1643], ["Ca", 0.8516, 0.8566, 0.3268], ["Ca", 0.8753, 0.3903, 0.6691], ["Al", 0.1009, 0.4336, 0.771], ["Ca", 0.6204, 0.6771, 0.4144], ["O", 0.5266, 0.8053, 0.8233], ["Al", 0.961, 0.3261, 0.3475], ["Al", 0.1171, 0.5794, 0.0001], ["Al", 0.0837, 0.8157, 0.4325], ["Ca", 0.0499, 0.1013, 0.4562], ["O", 0.0685, 0.1931, 0.0344], ["Ca", 0.1492, 0.8503, 0.6541], ["Ca", 0.8199, 0.6647, 0.6014], ["Al", 0.6247, 0.2737, 0.7798], ["O", 0.8327, 0.8485, 0.7082], ["O", 0.719, 0.3019, 0.6708], ["O", 0.6275, 0.3389, 0.915], ["Ca", 0.4263, 0.3913, 0.8816], ["O", 0.967, 0.0855, 0.7359], ["Al", 0.832, 0.9549, 0.0723], ["N", 0.2499, 0.9651, 0.968], ["Ca", 0.3132, 0.0194, 0.3861], ["O", 0.3877, 0.0062, 0.7608], ["Al", 0.4598, 0.7453, 0.2316], ["N", 0.1074, 0.3767, 0.3766], ["O", 0.4459, 0.5675, 0.7633], ["N", 0.09, 0.4749, 0.6228], ["Ca", 0.1974, 0.291, 0.9542], ["Al", 0.0578, 0.6178, 0.5681], ["O", 0.7259, 0.5186, 0.4667], ["Al", 0.6925, 0.7224, 0.1643], ["Al", 0.5544, 0.5385, 0.1289], ["O", 0.9326, 0.299, 0.4968], ["O", 0.2732, 0.9771, 0.1994], ["O", 0.4343, 0.4812, 0.0638], ["Ca", 0.0844, 0.5616, 0.3069], ["Ca", 0.6471, 0.6204, 0.8467], ["O", 0.2355, 0.4945, 0.0014], ["O", 0.2453, 0.3946, 0.7836], ["Al", 0.8354, 0.914, 0.5538], ["Al", 0.1863, 0.8359, 0.9121], ["O", 0.5723, 0.2933, 0.4744], ["O", 0.3637, 0.3614, 0.3749], ["O", 0.9791, 0.9455, 0.0714], ["Ca", 0.3904, 0.6651, 0.9517], ["Al", 0.0679, 0.1878, 0.7262], ["Al", 0.3022, 0.4664, 0.131], ["Ca", 0.593, 0.4322, 0.5921], ["O", 0.4906, 0.3069, 0.7206], ["O", 0.9526, 0.2006, 0.263], ["O", 0.0444, 0.5227, 0.8794], ["O", 0.2606, 0.3273, 0.1646], ["Ca", 0.6289, 0.8431, 0.6521], ["O", 0.9502, 0.5918, 0.4645], ["O", 0.8125, 0.5399, 0.7676], ["Al", 0.4481, 0.2368, 0.4223], ["O", 0.0615, 0.8658, 0.83], ["Ca", 0.3095, 0.2343, 0.6768], ["N", 0.4157, 0.5822, 0.5044], ["O", 0.4964, 0.59, 0.2703], ["Ca", 0.0458, 0.0421, 0.9186], ["Ca", 0.0989, 0.073, 0.1748], ["O", 0.1894, 0.1405, 0.803], ["O", 0.007, 0.6923, 0.687], ["Ca", 0.6725, 0.3657, 0.3308], ["O", 0.7025, 0.0116, 0.6054], ["Al", 0.3106, 0.072, 0.8754], ["O", 0.3633, 0.201, 0.9377], ["N", 0.8766, 0.431, 0.2786], ["Al", 0.8919, 0.5537, 0.8944], ["N", 0.8363, 0.4721, 0.0127], ["O", 0.7902, 0.0219, 0.1971], ["Al", 0.3627, 0.9341, 0.0822], ["Ca", 0.5931, 0.863, 0.9948], ["O", 0.1286, 0.2279, 0.5942], ["N", 0.4976, 0.0165, 0.0823], ["O", 0.7844, 0.8214, 0.1096], ["N", 0.1761, 0.7017, 0.5043], ["O", 0.1515, 0.7249, 0.0062], ["O", 0.2778, 0.5452, 0.2577], ["O", 0.0406, 0.5623, 0.1229], ["Al", 0.9446, 0.7799, 0.7905], ["Al", 0.8127, 0.1665, 0.216], ["O", 0.6257, 0.1304, 0.8053], ["Al", 0.8394, 0.5494, 0.3737], ["Al", 0.0788, 0.354, 0.5257], ["O", 0.0476, 0.7869, 0.2902], ["Al", 0.3876, 0.5176, 0.3615], ["O", 0.1991, 0.1608, 0.3261], ["N", 0.4152, 0.7946, 0.6092], ["Ca", 0.5267, 0.0973, 0.6473], ["O", 0.9586, 0.8281, 0.511], ["O", 0.6259, 0.6505, 0.642], ["Ca", 0.2844, 0.5276, 0.6496], ["Ca", 0.5972, 0.0211, 0.2578], ["Al", 0.2269, 0.3058, 0.3127], ["O", 0.3679, 0.7802, 0.3494], ["O", 0.8977, 0.7035, 0.9095], ["Al", 0.3344, 0.7271, 0.4862], ["O", 0.28, 0.7812, 0.8087], ["O", 0.157, 0.9412, 0.4713]]}, "structure_after_r2scan": {"lattice_angstrom": [[12.025, -0.193, -0.199], [-0.193, 11.949, 0.099], [-0.199, 0.099, 11.625]], "sites_fractional": [["Ca", 0.6236, 0.1298, 0.9944], ["O", 0.7407, 0.9897, 0.9557], ["N", 0.3917, 0.7842, 0.0971], ["O", 0.7809, 0.2354, 0.0884], ["O", 0.3749, 0.1638, 0.5283], ["O", 0.8848, 0.0328, 0.4974], ["O", 0.7464, 0.8129, 0.4849], ["Ca", 0.9625, 0.3247, 0.0895], ["N", 0.5993, 0.6546, 0.0455], ["Ca", 0.7588, 0.1643, 0.5161], ["O", 0.4575, 0.1437, 0.3155], ["N", 0.7899, 0.6388, 0.2542], ["N", 0.661, 0.4313, 0.1527], ["O", 0.7143, 0.1787, 0.3263], ["Al", 0.72, 0.3656, 0.0302], ["O", 0.6036, 0.794, 0.2521], ["Al", 0.406, 0.8505, 0.7575], ["Al", 0.4824, 0.652, 0.6399], ["Ca", 0.9649, 0.7508, 0.0914], ["Ca", 0.2288, 0.7733, 0.2017], ["O", 0.0262, 0.3178, 0.7976], ["Ca", 0.7764, 0.0383, 0.7729], ["Ca", 0.3725, 0.1634, 0.1446], ["Al", 0.803, 0.5087, 0.1612], ["Ca", 0.8496, 0.8369, 0.3164], ["Ca", 0.8749, 0.3838, 0.6779], ["Al", 0.1059, 0.4398, 0.7759], ["Ca", 0.6263, 0.6695, 0.4125], ["O", 0.5364, 0.8121, 0.8194], ["Al", 0.9572, 0.3249, 0.3503], ["Al", 0.1165, 0.5901, 0.0011], ["Al", 0.0911, 0.8193, 0.4224], ["Ca", 0.0524, 0.1066, 0.455], ["O", 0.0689, 0.1855, 0.037], ["Ca", 0.1726, 0.8497, 0.651], ["Ca", 0.8203, 0.6552, 0.6024], ["Al", 0.621, 0.2716, 0.7792], ["O", 0.8451, 0.8517, 0.7004], ["O", 0.7161, 0.3004, 0.6722], ["O", 0.6257, 0.3343, 0.9158], ["Ca", 0.4336, 0.3862, 0.8839], ["O", 0.9512, 0.1017, 0.754], ["Al", 0.8253, 0.9532, 0.0717], ["N", 0.2478, 0.9691, 0.9743], ["Ca", 0.3115, 0.0268, 0.389], ["O", 0.3744, 0.9978, 0.7616], ["Al", 0.4649, 0.7389, 0.2275], ["N", 0.1053, 0.371, 0.3762], ["O", 0.4564, 0.571, 0.7689], ["N", 0.0956, 0.4811, 0.6239], ["Ca", 0.1955, 0.2862, 0.9555], ["Al", 0.0614, 0.6212, 0.5648], ["O", 0.7326, 0.5189, 0.4693], ["Al", 0.6928, 0.715, 0.1585], ["Al", 0.5539, 0.5291, 0.1298], ["O", 0.9292, 0.3086, 0.5021], ["O", 0.2762, 0.9678, 0.2075], ["O", 0.4316, 0.4685, 0.0685], ["Ca", 0.0843, 0.557, 0.3063], ["Ca", 0.6515, 0.6315, 0.8487], ["O", 0.241, 0.5241, 0.002], ["O", 0.2485, 0.4026, 0.7916], ["Al", 0.8594, 0.8993, 0.5505], ["Al", 0.1936, 0.8385, 0.9133], ["O", 0.5635, 0.3121, 0.4657], ["O", 0.3564, 0.3614, 0.3674], ["O", 0.9696, 0.947, 0.0676], ["Ca", 0.3954, 0.6565, 0.9531], ["Al", 0.0619, 0.1917, 0.7321], ["Al", 0.2994, 0.4707, 0.1297], ["Ca", 0.5956, 0.4353, 0.594], ["O", 0.4893, 0.309, 0.7185], ["O", 0.948, 0.1977, 0.2711], ["O", 0.0451, 0.5285, 0.8781], ["O", 0.2471, 0.3333, 0.1556], ["Ca", 0.6294, 0.8484, 0.6347], ["O", 0.9543, 0.5919, 0.4609], ["O", 0.8129, 0.5374, 0.7627], ["Al", 0.442, 0.2445, 0.4213], ["O", 0.0741, 0.8688, 0.8198], ["Ca", 0.3023, 0.2465, 0.6757], ["N", 0.412, 0.579, 0.5069], ["O", 0.4979, 0.5831, 0.27], ["Ca", 0.0444, 0.0369, 0.9164], ["Ca", 0.1052, 0.0557, 0.1728], ["O", 0.1854, 0.1397, 0.8015], ["O", 0.0116, 0.697, 0.6794], ["Ca", 0.6785, 0.3582, 0.3304], ["O", 0.6623, 0.0234, 0.6024], ["Al", 0.3051, 0.0716, 0.8742], ["O", 0.3603, 0.2014, 0.934], ["N", 0.8773, 0.4299, 0.279], ["Al", 0.8943, 0.5537, 0.8918], ["N", 0.8373, 0.4688, 0.0097], ["O", 0.7877, 0.015, 0.201], ["Al", 0.3619, 0.9355, 0.0887], ["Ca", 0.5816, 0.8654, 0.0029], ["O", 0.1204, 0.2328, 0.5983], ["N", 0.4944, 0.0207, 0.0902], ["O", 0.7855, 0.8158, 0.1069], ["N", 0.1792, 0.7048, 0.4974], ["O", 0.1433, 0.7359, 0.0092], ["O", 0.2777, 0.5481, 0.2573], ["O", 0.0402, 0.5689, 0.1223], ["Al", 0.956, 0.7821, 0.7836], ["Al", 0.8105, 0.1587, 0.2222], ["O", 0.6188, 0.1306, 0.808], ["Al", 0.8421, 0.5453, 0.3733], ["Al", 0.0758, 0.3597, 0.5291], ["O", 0.0554, 0.7937, 0.2769], ["Al", 0.3873, 0.5146, 0.3622], ["O", 0.199, 0.1604, 0.3169], ["N", 0.4114, 0.7887, 0.6109], ["Ca", 0.5073, 0.098, 0.6547], ["O", 0.9634, 0.8243, 0.4871], ["O", 0.6269, 0.6541, 0.6329], ["Ca", 0.285, 0.5438, 0.6631], ["Ca", 0.593, 0.0229, 0.2696], ["Al", 0.2194, 0.3058, 0.3068], ["O", 0.3795, 0.7713, 0.3462], ["O", 0.9021, 0.7037, 0.9009], ["Al", 0.3372, 0.7219, 0.4821], ["O", 0.2877, 0.7777, 0.8177], ["O", 0.1583, 0.9455, 0.4713]]}, "run_times": ["r²SCAN and HSE06 on the channel's crystal in our DFT code (8 atoms): 120 s on 16 vCPUs (Intel Xeon).", "melt and quench of the insulator on the channel with PET-MAD, 10 runs (239 atoms): 692 to 1,251 s each on 16 vCPUs (AMD EPYC, Intel Xeon).", "r²SCAN relaxation of the stack in our DFT code, 10 runs (239 atoms): 143 to 732 s each on 16 vCPUs (AMD EPYC, Intel Xeon).", "melt, quench and vibrations of the glass with PET-MAD, on its energy's gradient, 6 runs (124 atoms): 4,008 to 4,575 s each on 4 vCPUs (AMD EPYC).", "r²SCAN relaxation of the glass in our DFT code, 6 runs (124 atoms): 148 to 582 s each on 16 vCPUs (AMD EPYC, Intel Xeon).", "levels of the glass in our DFT code, once with HSE06 and twice with dielectric-dependent PBE0, 6 runs (124 atoms): 272 to 1,134 s each on 16 vCPUs (AMD EPYC, Intel Xeon)."]}